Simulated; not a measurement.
{"formula": "InGaSiF6", "space_group": "P3m1", "property": "Bader charges", "method": {"name": "r²SCAN, with Bader's analysis of the density", "program": "our DFT code", "known_error": "In our tests on over 100 crystals, our DFT code's and VASP's mean charges of an element differed by 0.01 e in the median, and by about 0.3 e at most, in perchlorates, where our DFT code's match a calculation with all the electrons."}, "notes": ["A Bader charge is not an oxidation state: in a salt it's usually smaller, and in an alloy it also counts how the atoms share the space.", "Our own script averages the atoms' charges, and gives any maximum of the density on a bond between two like atoms of a non-metal or metalloid to those atoms.", "The remaining notes are on the crystal's structure and ground state.", "The gap of a halide in r²SCAN is typically 25 to 35% too narrow, by our tests."], "values": {"mean_charges_e": {"In": 0.98, "Ga": 0.91, "Si": 3.41, "F": -0.88}, "mean_basin_volumes_Å3": {"In": 27.6, "Ga": 22.6, "Si": 2.3, "F": 14.3}}, "structure": {"cell": {"a": 5.654, "c": 5.002}, "sites": [["In", "1a", 0, 0, 0], ["Ga", "1b", "1/3", "2/3", 0.4534], ["Si", "1c", "2/3", "1/3", 0.5932], ["F", "3d", 0.5236, 0.4764, 0.7876], ["F", "3d", 0.8091, 0.1909, 0.401]], "relaxed_in": "r²SCAN", "starting_structure": "a calculated one from the Alexandria database"}, "ground_state": {"method": "r²SCAN", "program": "our DFT code", "energy_above_hull_meV_per_atom": 71, "magnetic_order": "none"}, "run_times": {"this_property": ["Our DFT code, r²SCAN single point with Bader charges (9 atoms, 384 k-points): 18 s on 4 vCPUs (AMD EPYC)."]}}